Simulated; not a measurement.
{"formula": "RbMnGaF6", "space_group": "P312", "property": "effective masses", "method": {"name": "r²SCAN+U without spin–orbit coupling or phonons, as the bare bands' conductivity masses, averaged over each edge's carriers at 300 K", "program": "The DFT code and BoltzTraP2 26.3.1"}, "notes": ["A carrier's mass is the harmonic mean over directions.", "The distance to the next band is the least at one k-point, among the states within 0.1 eV of the edge.", "A density-of-states mass is that of one band with both spins which would hold as many carriers.", "The moments are held in their order, which a real crystal may have lost at 300 K. Another order, even of nearly the same energy, can halve or double a heavy mass.", "Values are capped at 50 mₑ. A heavier mass is only rough, and the interpolation's noise can make it far too light.", "These masses can depend strongly on the U, and with the same U two codes differed by a quarter in one of our tests. Real carriers in such a crystal may hop as small polarons, which are left out.", "Coordinates of k are in the reciprocal axes of the conventional cell.", "The remaining notes are on the crystal's structure and ground state.", "In our tests on five chlorides and bromides, the gap in r²SCAN with a U was up to 1.5 eV too narrow. We have tested no fluoride, whose gap may be several eV too narrow.", "r²SCAN+U can choose the wrong magnetic order, or give one to a crystal that really has none."], "caution": "Some of these results are doubtful; see the notes after them.", "values": {"electron_mass_mₑ": 0.59, "electron_masses_by_direction_mₑ": {"in the ab plane": 0.56, "along c": 0.65}, "electron_density_of_states_mass_mₑ": 0.37, "effective_density_of_conduction_states_at_300_K_per_cm3": 5.6e+18, "conduction_bottom_at": "Γ", "distance_to_the_next_conduction_band_of_its_spin_eV": 3.55, "distance_to_the_conduction_bottom_of_the_other_spin_eV": 0.25, "hole_mass_mₑ": 43, "hole_masses_by_direction_mₑ": {"in the ab plane": 29, "along c": "over 50"}, "hole_density_of_states_mass_mₑ": 23, "effective_density_of_valence_states_at_300_K_per_cm3": 2.7e+21, "valence_top_at": "near k = (0, 0, 0.24)", "distance_to_the_next_valence_band_of_its_spin_eV": 0.0, "distance_to_the_valence_top_of_the_other_spin_eV": 2.95}, "structure": {"cell": {"a": 5.431, "c": 5.972}, "sites": [["Rb", "1a", 0, 0, 0], ["Mn", "1d", "1/3", "2/3", 0.5], ["Ga", "1f", "2/3", "1/3", 0.5], ["F", "6l", 0.3956, 0.0305, 0.6807]], "relaxed_in": "r²SCAN+U (U = 1.7 eV on Mn)", "starting_structure": "a calculated one from the Alexandria database"}, "ground_state": {"method": "r²SCAN+U", "program": "dft", "energy_above_hull_meV_per_atom": 11, "magnetic_order": "ferromagnetic", "kind_of_order_is_decided_in_this_method": false}, "notes_on_the_results": {"notes": ["The valence band comes within 0.02 eV of its top at Γ too.", "Holes, whose edge lies at a point near k = (0, 0, 0.24): 29.1 mₑ in the ab plane and 690 along c, with a harmonic mean of 42.7. Their band comes within 0.02 eV of that edge at Γ, where the gap counts as direct. Their density-of-states mass, that of one band with both spins which would hold as many carriers as all their valleys do, is 22.6 mₑ. At the edge's own wavevector, the next band of its spin lies 0.01 eV lower. Among the states within 0.1 eV of the edge, that vertical distance falls to zero. The other spin's edge lies about 2.95 eV lower.", "The remaining notes are on the crystal's structure and ground state.", "The magnetic order is undecided, since the lowest states are too close to rank with confidence.", "The gap depends on the order: in r²SCAN+U and on the same k-points, another state, with opposed spins and no net moment, has a gap that is 0.14 eV wider."], "on_the_method": {"known_error": "We have no test on magnets or on bands as narrow as its holes', whose masses depend strongly on the functional and the U, and whose real carriers often hop as small polarons."}}, "run_times": {"this_property": ["r²SCAN+U single point with band energies, 5 runs (9 atoms, 384 k-points, spin-polarised): from 14 s (bands at 76 k-points) to 34 s (bands at 47 k-points) on 16 vCPUs, summing to 2.2 min.", "r²SCAN+U single point with band energies (9 atoms, 384 k-points, bands at 1 k-point, spin-polarised): 36 s on 4 vCPUs (Intel Xeon).", "BoltzTraP2, band interpolation and Boltzmann transport (9 atoms, 4 bands, 154 irreducible k-points): 7 s on 4 vCPUs (AMD EPYC).", "Together these used 38 vCPU-minutes."]}}